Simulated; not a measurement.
{"formula": "InGa7N8", "space_group": "Cm", "property": "Bader charges", "method": {"name": "r²SCAN, with Bader's analysis of the density", "program": "our DFT code", "known_error": "In our tests on over 100 crystals, our DFT code's and VASP's mean charges of an element differed by 0.01 e in the median, and by about 0.3 e at most, in perchlorates, where our DFT code's match a calculation with all the electrons."}, "notes": ["A Bader charge is not an oxidation state: in a salt it's usually smaller, and in an alloy it also counts how the atoms share the space.", "Our own script averages the atoms' charges, and gives any maximum of the density on a bond between two like atoms of a non-metal or metalloid to those atoms.", "The remaining notes are on the crystal's structure and ground state.", "The gap in r²SCAN is typically 20 to 30% too narrow, by our tests."], "values": {"mean_charges_e": {"In": 1.57, "Ga": 1.65, "N": -1.64}, "mean_basin_volumes_Å3": {"In": 13.8, "Ga": 9.4, "N": 13.7}}, "structure": {"cell": {"a": 10.509, "b": 6.455, "c": 7.669, "beta": 133.15}, "sites": [["In", "2a", 0, 0, 0], ["Ga", "2a", 0.0865, 0, 0.6668], ["Ga", "2a", 0.501, 0, 0.0054], ["Ga", "2a", 0.578, 0, 0.6665], ["Ga", "4b", 0.2498, 0.2524, 0.5026], ["Ga", "4b", 0.3363, 0.2496, 0.1729], ["N", "2a", 0.2018, 0, 0.0009], ["N", "2a", 0.2747, 0, 0.6686], ["N", "2a", 0.69, 0, 0.0039], ["N", "2a", 0.7544, 0, 0.6489], ["N", "4b", 0.0246, 0.2636, 0.1807], ["N", "4b", 0.4376, 0.2522, 0.5038]], "relaxed_in": "r²SCAN", "starting_structure": "an ordered model of a disordered alloy, made by putting other elements into a structure from the Materials Project or the Crystallography Open Database and relaxing it with the learned potential PET-OMat"}, "ground_state": {"method": "r²SCAN", "program": "our DFT code", "energy_above_hull_meV_per_atom": 30, "magnetic_order": "none"}, "run_times": {"this_property": ["Our DFT code, r²SCAN single point with Bader charges (16 atoms, 192 k-points): 36 s on 4 vCPUs (AMD EPYC)."]}}